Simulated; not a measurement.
{"formula": "CaAg2SiSe4", "space_group": "I222", "property": "band gap under pressure", "method": {"name": "r²SCAN+rVV10, from cells of slightly less and more volume with the shape and atoms relaxed, at 0 K", "program": "dft", "known_error": "In our tests of r²SCAN on nine mostly stiff crystals without moments, the gap's dE/d ln V was on average 1.0 eV from the measured one and its dE/dP 7 meV per GPa, though a soft crystal's error per GPa can be many times that."}, "notes": ["The remaining notes are on the crystal's structure and ground state.", "r²SCAN+rVV10 puts Cu's and Ag's filled d levels too high, so such a compound's gap is typically 0.6 to 1.1 eV too narrow, and can close."], "values": {"gap_slope_with_pressure_meV_per_GPa": -75.2, "gap_slope_with_log_volume_eV": 3.06, "least_direct_gap_slope_with_log_volume_eV": 2.58, "hydrostatic_bulk_modulus_GPa": 40.7}, "structure": {"cell": {"a": 7.099, "b": 7.331, "c": 7.322}, "sites": [["Ag", "4g", 0, 0.2983, 0], ["Ca", "2b", 0.5, 0, 0], ["Si", "2c", 0, 0, 0.5], ["Se", "8k", 0.1851, 0.1773, 0.318]], "relaxed_in": "r²SCAN+rVV10", "starting_structure": "a calculated one, made by putting other elements into a structure from the Materials Project or the Crystallography Open Database and relaxing it with the learned potential PET-OMat"}, "ground_state": {"method": "r²SCAN+rVV10", "program": "dft", "energy_above_hull_meV_per_atom": 42, "band_gap_eV": 0.34, "magnetic_order": "none"}, "notes_on_the_results": {"notes": ["With 1% less and more volume (steps of 0.01 in ln V), and the shape and atoms relaxed, the pressure changes by +0.42 and −0.39 GPa, which is a bulk modulus of 40.7 GPa. Each 1% of volume changes a by −0.04%, b by 0.33% and c by 0.72%.", "The r²SCAN+rVV10 gap changes by −30 meV when squeezed and by +31 meV when stretched, so dE/d ln V is 3.06 eV and dE/dP is −75.2 meV per GPa.", "The least direct gap changes by −25 meV when squeezed and by +27 meV when stretched, so its dE/d ln V is 2.58 eV and its dE/dP is −63.3 meV per GPa."]}, "run_times": {"this_property": ["r²SCAN+rVV10 relaxation in a fixed cell, 8 runs (8 atoms, 192 k-points): from 9 s (1 step) to 20 s (4 steps) on 16 vCPUs, summing to 93 s.", "r²SCAN+rVV10 single point with band energies, 3 runs (8 atoms, 108 k-points, bands at 43 k-points): 22 to 24 s each on 4 vCPUs (AMD EPYC), summing to 69 s.", "Together these used 29 vCPU-minutes."]}}